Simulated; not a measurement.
{"formula": "RbK2Ag3P2", "space_group": "R-3m", "property": "electric field gradients and quadrupole couplings", "method": {"name": "r²SCAN+rVV10", "program": "dft", "known_error": "In our tests on 74 crystals, 83 quadrupole couplings of various elements lay typically 10% from the measured ones, and within 25% four times in five, though small ones can be far off."}, "notes": ["The gradients are for atoms at rest. Vzz is the tensor's principal value of largest size. A coupling is the size of eQVzz/h, for the isotope's tabulated quadrupole moment Q (Stone, IAEA, INDC(NDS)-0833, 2021).", "The remaining notes are on the crystal's structure and ground state.", "The gap in r²SCAN+rVV10 is typically 20 to 30% too narrow, by our tests."], "structure": {"cell": {"a": 5.901, "c": 20.834}, "sites": [["Rb", "3a", 0, 0, 0], ["K", "6c", 0, 0, 0.4069], ["Ag", "9d", 0.5, 0, 0.5], ["P", "6c", 0, 0, 0.2514]], "relaxed_in": "r²SCAN+rVV10", "starting_structure": "a calculated one, made by putting other elements into a structure from the Materials Project or the Crystallography Open Database and relaxing it with the learned potential PET-OMat"}, "values": {"sites": {"Rb": {"Vzz_1e21_V_per_m2": -2.13, "asymmetry": 0.0, "isotope": "87Rb", "quadrupole_coupling_size_MHz": 6.89, "highest_NQR_line_MHz": 3.45}, "K": {"Vzz_1e21_V_per_m2": 0.36, "asymmetry": 0.0, "Vzz_axis": "along c (towards a neighbouring P)", "isotope": "39K", "quadrupole_coupling_size_MHz": 0.52, "highest_NQR_line_MHz": 0.26}, "Ag": {"Vzz_1e21_V_per_m2": -21.0, "asymmetry": 0.12}, "P": {"Vzz_1e21_V_per_m2": 0.89, "asymmetry": 0.0}}}, "ground_state": {"method": "r²SCAN+rVV10", "program": "dft", "energy_above_hull_meV_per_atom": 0, "magnetic_order": "none"}, "run_times": {"this_property": ["r²SCAN+rVV10 single point with electric field gradients (8 atoms, 196 k-points): 19 s on 4 vCPUs (Intel Xeon)."]}}